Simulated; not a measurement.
{"formula": "FrMnCl3", "space_group": "P6_3/mmc", "property": "relaxed structure and formation energy", "method": {"name": "r²SCAN+U+rVV10 (U = 1.7 eV on Mn)", "program": "dft", "known_error": "On oxides and halides with a U in our tests, it missed measured formation enthalpies by 0.03 eV per atom and volumes by 2% on average."}, "notes": ["DFT took every step of the relaxation. No distortion of lower symmetry was looked for, except any that an order of spins or orbitals brings, so the crystal may be unstable against one.", "The values with spin–orbit coupling rest on a further run, with no atom moved and the spins started along c. All the others leave it out.", "The hull is built from a list of measured and predicted phases of these elements, in the same method. Most of those were relaxed by a learned potential and then loosely by DFT, which in a few left the potential's cell as it was.", "The energies of the metals with a U, and of O₂, F₂ and Cl₂, each have a shift that is fitted to measured formation enthalpies.", "The formation energy is relative to bcc Fr (a calculated form, as the solid has never been made), Mn's fitted energy and Cl₂'s fitted energy.", "Nearly all the compounds of Fr from which the hull is built are copies of like elements' compounds, so a missing competing phase is likelier than usual.", "Francium has no stable isotope, so this crystal is radioactive.", "In our tests on five chlorides and bromides, the gap in r²SCAN with a U was up to 1.5 eV too narrow.", "r²SCAN+U+rVV10 can choose the wrong magnetic order, or give one to a crystal that really has none."], "values": {"formation_energy_eV_per_atom": -1.955, "energy_above_hull_meV_per_atom": 0, "band_gap_eV": 4.5, "gap_is_direct": false, "least_direct_gap_eV": 4.53, "density_g_per_cm3": 4.46, "volume_Å3_per_atom": 28.63, "magnetic_order": "antiferromagnetic", "kind_of_order_is_decided_in_this_method": true, "net_moment_μB_per_formula_unit": 0.0, "formation_energy_with_spin_orbit_eV_per_atom": -1.955, "band_gap_with_spin_orbit_eV": 4.48, "dimensions_of_bonding": 3, "is_polar": false, "nearest_neighbours_Å": {"Mn–Cl": 2.54, "Fr–Cl": 3.66}, "neighbours": {"Fr": "12 Cl (6 at 3.66 and 6 at 3.80 Å) [FrCl₁₂ anticuboctahedron]", "Mn": "6 Cl at 2.54 Å [MnCl₆ octahedron, angles 87 to 93°]", "Cl": "2 Mn at 2.54 Å (75° apart) and 4 Fr (2 at 3.66 and 2 at 3.80 Å)"}, "shortest_distances_of_other_pairs_Å": {"Mn–Mn": 3.09}, "lowest_mixture_of_other_formulas": [{"formula": "Fr4Mn3Cl10", "space_group": "I4/mmm", "share_of_atoms": 0.785, "formation_energy_eV_per_atom": -1.978, "structure_is_by_analogy": true}, {"formula": "FrMn4Cl9", "space_group": "I4_1/a", "share_of_atoms": 0.215, "formation_energy_eV_per_atom": -1.752, "structure_is_by_analogy": true}], "energy_above_that_mixture_meV_per_atom": -26}, "structure": {"cell": {"a": 7.313, "c": 6.182}, "sites": [["Fr", "2c", "1/3", "2/3", 0.25], ["Mn", "2a", 0, 0, 0], ["Cl", "6h", 0.8412, 0.6824, 0.25]], "relaxed_in": "r²SCAN+U+rVV10 (U = 1.7 eV on Mn)", "before_relaxation": {"source": "a guess, made by putting other elements into another crystal's structure, with its cell estimated from like compounds, by learned potentials and a fit to DFT's volumes", "space_group": "P6_3/mmc", "cell": {"a": 7.473, "c": 6.351}, "sites": [["Fr", "2c", "1/3", "2/3", 0.25], ["Mn", "2a", 0, 0, 0], ["Cl", "6h", 0.8441, 0.6882, 0.25]]}}, "notes_on_the_results": {"notes": ["Through its 6 Cl, Mn shares faces with 2 Mn. That count leaves out Fr.", "Another structure of this formula, one built by analogy with a form of CsMnCl₃, in space group R-3m, lies 1 meV per atom below the crystal, which counts as a tie, and its volume is about 2% smaller.", "The relaxed crystal is itself among the listed phases, one built by analogy with a form of CsVCl₃.", "Occupations of the d shells' natural orbitals, out of 1 for each spin, with U = 1.7 eV on Mn: Mn, majority 1.00 × 4, 0.99 and minority 0.10 × 2, 0.03 × 3.", "The band gap is indirect, from a point near k = (0.06, 0, 0.19) to A. The least direct gap lies at A. Here k is in the reciprocal axes of the conventional cell."]}, "run_times": {"relaxation_and_ground_state": ["r²SCAN+U+rVV10 single point, 6 runs (spin-polarised): from 26 s (10 atoms, 36 k-points, light settings) to 66 s (10 atoms, 150 k-points) on 4 vCPUs (Intel Xeon), summing to 4.1 min.", "r²SCAN+U+rVV10 single point, 4 runs (spin-polarised): from 10 s (10 atoms, 150 k-points) to 34 s (20 atoms, 32 k-points, light settings) on 16 vCPUs, summing to 1.7 min.", "r²SCAN+U+rVV10 relaxation (10 atoms, 36 k-points, spin-polarised, 5 steps): 3.3 min on 4 vCPUs (Intel Xeon).", "r²SCAN+U+rVV10 relaxation (10 atoms, 4×4×4 k-mesh, spin-polarised, 4 steps): 46 s on 16 vCPUs (Intel Xeon).", "r²SCAN+U+rVV10 single point with band energies, 3 runs (10 atoms, 150 k-points, spin-polarised): from 13 s (bands at 53 k-points) to 27 s (bands at 38 k-points) on 16 vCPUs, summing to 57 s.", "r²SCAN+U+rVV10 single point with band energies (10 atoms, 36 k-points, bands at 10 k-points, spin-polarised): 53 s on 4 vCPUs (Intel Xeon).", "r²SCAN+U+rVV10+SOC single point with band energies (10 atoms, 36 k-points, bands at 10 k-points): 73 s on 16 vCPUs (Intel Xeon).", "Together these used 1.8 vCPU-hours."]}}